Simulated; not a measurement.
{"formula": "SrLaGaO4", "space_group": "I4mm", "property": "point defect", "of": {"defect": "Sr on La's site"}, "method": {"name": "HSE06 supercell at one k-point, with the atoms held where r²SCAN left them after a search in PBEsol, and corrected for its size", "program": "VASP 6.6.1, with our DFT code for the band gap and the permittivities, and pydefect 0.10.1 for the correction", "known_error": "This sort of defect wasn't checked systematically, but donors' levels deeper than 0.1 eV were 0.3 eV from measured ones on average, and anion vacancies' 0.5 eV; it binds localised holes less deeply than our study in r²SCAN, by up to 2 eV in the widest gaps."}, "notes": ["Charges from +1 to −1 were calculated, in a supercell of 63 atoms whose images lie 10.3 Å apart. There, at one mean-value k-point, away from Γ, VASP relaxed nine defect structures with PBEsol, and then, with r²SCAN, the best at each charge that the defect held. A relaxation stops, often at its first step in the second functional, once it is predicted to gain under 4 meV more in the first or 8 meV in the second, and that gain is counted. One that runs out of steps may have up to 50 meV left. The size correction (after Kumagai and Oba) uses a static permittivity of 21 to 29 by axis.", "This Sr has no valence electron left to give once the defect's charge is −1, so at +1 the further holes are on the host's atoms. Only the nearest neighbours are listed, so longer bonds may be left out.", "The remaining notes are on the crystal's structure and ground state.", "The gap in r²SCAN is typically 20 to 30% too narrow, by our tests."], "caution": "Some of these results are doubtful; see the notes after them.", "values": {"host_band_gap_eV": 4.79, "stable_charges": null, "transition_levels": [{"charges": "+1/-1", "above_valence_band_eV": null, "below_conduction_band_eV": null}]}, "structure": {"cell": {"a": 3.849, "c": 12.575}, "sites": [["Sr", "2a", 0, 0, 0], ["La", "2a", 0, 0, 0.2836], ["Ga", "2a", 0, 0, 0.6353], ["O", "2a", 0, 0, 0.4739], ["O", "2a", 0, 0, 0.8068], ["O", "4b", 0, 0.5, 0.147]], "relaxed_in": "r²SCAN", "starting_structure": "a calculated one from the Materials Project"}, "ground_state": {"method": "r²SCAN", "program": "our DFT code", "energy_above_hull_meV_per_atom": 0, "magnetic_order": "none"}, "notes_on_the_results": {"notes": ["VASP then ran HSE06 on three of the defect's structures and on the perfect cell, with the atoms held. Those are the states that were stable in r²SCAN or might become so, and the hybrid hasn't tested any other charge. The valence-band top is the perfect cell's highest level, moved by r²SCAN's step from its k-point to the true top, and the gap of 4.8 eV is HSE06's by our DFT code.", "As the Fermi level rises through the gap, the defect's charge seems to go from +1 to −1. (+1/−1) isn't settled: at a charge of 0, the study in r²SCAN, with self-interaction taken out, traps its hole, and the hybrid binds it less than that study does, and by under 0.6 eV if at all, on a structure from that study. Whatever that state's energy, the charges +1 and −1 cross 0.60 eV above the valence-band top and 4.18 eV below the conduction-band bottom, so the acceptor level is at least that deep. The charge of +1 may not be stable at all, since the state at a charge of 0 may lie lower.", "Counting from the valence-band top, the study from r²SCAN's energies, in the same gap, has (+1/0) unsettled at 0.17 eV; (0/−1) at 0.84 eV. That study's energy at a charge of 0 isn't plain r²SCAN's, whose self-interaction tends to spread a carrier. The trapped hole's energy is taken from its orbital, as calculated in the same structure without that carrier.", "At a charge of −1, it has 9 O at 2.46 to 2.89 Å, where La had 9 O at 2.39 to 2.74 Å. At a charge of +1, it has 9 O at 2.53 to 2.86 Å, where La had 9 O at 2.39 to 2.74 Å, and 2 O atoms have moved 0.7 to 0.9 Å off their sites, and two O have formed a bond of 1.55 Å.", "At a charge of +1, HSE06 leaves a force of 0.9 eV/Å, net of any in the perfect cell, on an atom, so that state might gain up to some tenths of an eV by relaxing. With self-interaction taken out, the study in r²SCAN traps a hole 0.84 eV from the valence-band top, at a charge of 0. Methods can differ by half an eV or more on such a carrier, even on one structure.", "Much of the conduction-band bottom lies on La, whose 4f levels r²SCAN misplaces, so the defect's levels are less sure than usual.", "These further numbers aren't settled. A state at a charge of 0 isn't counted, since a carrier is bound less than in r²SCAN with its self-interaction taken out. If it is counted, then by HSE06's own states, at +1, 0 and −1, the metastable (0/−1) lies 0.50 eV above the valence-band top.", "HSE06 often makes so wide a gap too narrow, by a few tenths of an eV or, in the widest, by over 2 eV, so levels may lie further from one edge or both than is given, and one just inside the true gap may be missed."]}, "run_times": {"this_property": ["Our DFT code, r²SCAN single point (7 atoms, 100 k-points): 5 s on 4 vCPUs (Intel Xeon).", "Our DFT code, HSE06 single point with band energies (7 atoms, 75 k-points, bands at 4 k-points): 23 s on 16 vCPUs (Intel Xeon).", "Our DFT code, r²SCAN single point with band energies (7 atoms, 243 k-points, bands at 4 k-points): 5 s on 4 vCPUs (Intel Xeon).", "Our DFT code, r²SCAN DFPT Γ-point phonons, permittivity and Born charges with their ground state (7 atoms, 100 k-points, further k-points of its own for the field's response): 29 s on 4 vCPUs (AMD EPYC).", "pydefect, finite-size charge corrections, 16 runs: 2 to 3 s each on 4 vCPUs, summing to 41 s.", "Its runs, timed or not, include those on the perfect crystal, and the semilocal search for the defect's structures."]}}